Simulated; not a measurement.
{"formula": "KOs2O6", "space_group": "Fd-3m", "property": "sound speeds, the Debye temperature, and rough estimates of the thermal conductivity", "method": {"name": "Christoffel's equation for sound, starting from the crystal as relaxed in BEEF-vdW", "program": "VASP 6.6.1", "run_in": "BEEF-vdW", "by_quantity": ["Debye temperature, longitudinal speed of sound, transverse speed of sound: BEEF-vdW, from the elastic constants"], "in_general": "The elastic constants, from strained cells in the ground state's own method, give the speeds and the Debye temperature. Cahill's model gives the conductivity of a glass, and Slack's formula a rough one for the crystal, with no scattering calculated and the anharmonicity guessed from Poisson's ratio. In our test on 51 measured crystals, with r²SCAN's elastic constants, Slack's was typically off by a factor of 2.6, either way. The ground state's own program gives the stresses. Our own scripts fit the elastic constants to them, and apply the published formulas."}, "structure": {"origin_choice": 2, "cell": {"a": 10.213}, "sites": [["K", "8a", 0.125, 0.125, 0.125], ["Os", "16d", 0.5, 0.5, 0.5], ["O", "48f", 0.434, 0.125, 0.125]], "relaxed_in": "BEEF-vdW", "starting_structure": "a measured one from the Crystallography Open Database"}, "values": {"longitudinal_sound_speed_of_a_polycrystal_in_km/s": 6.01, "shear_sound_speed_of_a_polycrystal_in_km/s": 3.5, "Debye_mean_of_the_sound_speeds_in_km/s": 3.88, "highest_sound_speed_in_any_direction_in_km/s": 6.19, "lowest_sound_speed_in_any_direction_in_km/s": 3.19, "acoustic_impedance_of_a_polycrystal_in_MRayl": 38.6, "Debye_temperature_from_the_elastic_constants_in_K": 470, "least_lattice_thermal_conductivity_at_300_K_by_Cahill's_model_in_W/(m_K)": 1.04, "lattice_thermal_conductivity_at_300_K_by_Slack's_formula_in_W/(m_K)": null}, "notes_on_the_results": {"notes": ["Sound, from the elastic constants by VASP's BEEF-vdW: in a polycrystal 6.01 km/s lengthwise and 3.50 in shear, from a bulk modulus of 127 GPa, a shear modulus of 78.9 GPa and a density of 6.43 g/cm³. Its acoustic impedance is 38.6 MRayl.", "The three waves' speeds in km/s are 5.77, 3.73 and 3.73 along a. Over all directions they range from 3.19 to 6.19.", "Debye temperature: 470 K, from a mean speed of 3.88 km/s, which is over the single crystal's directions and weights the slowest waves most.", "Cahill's model gives 1.04 W/(m K) at 300 K for the conductivity that its lattice would have as a glass, which is roughly the least that it could have.", "In BEEF-vdW it is a metal, whose electrons carry and scatter heat, so Slack's estimate is left out."]}, "run_times": {"this_calculation": ["The learned potential PET-OMat, finite-difference Hessian to precondition DFT's relaxation, 2 runs (18 atoms): 11 s each on 4 vCPUs (AMD EPYC).", "VASP, BEEF-vdW relaxation in a fixed cell for the elastic constants, 2 runs (18 atoms, 8×8×8 k-mesh): 15 min (4 steps) and 30 min (5 steps) on 32 vCPUs (Intel Xeon).", "Together these used 24 vCPU-hours."]}}